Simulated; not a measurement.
{"formula": "Li2O2", "space_group": "P-62m", "property": "lattice thermal conductivity", "of": {"temperature_K": 300}, "method": {"name": "the phonons' Boltzmann equation with three-phonon, four-phonon and isotope scattering, and wave-like tunnelling between branches, on forces from r²SCAN", "program": "The DFT code, phono3py 4.13 and FourPhonon 1.3, with our own scripts for the force constants", "known_error": "In our test of r²SCAN near 300 K on 7 crystals with such strongly damped phonons, it was typically a factor of 1.4 from the measured value, and mostly too low."}, "notes": ["The conductivity is a mean over directions, for the perfect lattice as it is at 0 K, whether or not that survives to this temperature.", "The force constants were fitted to the forces in 90 randomly displaced supercells, with Born charges found by perturbation theory with r²SCAN.", "The strongest bonds set the cubic forces' share, which says little of a loosely held atom.", "The carriers' medians are weighted by the heat that each mode carries, and that of the free path needn't be the product of the other two. These medians follow whichever modes still carry the heat, so more scattering can raise them.", "Branches are counted from the lowest at each wavevector.", "The phonons' mesh has 891 wavevectors, and a listed mode's share of the heat is that of all its equivalent wavevectors together. The modes nearest Γ also stand for the longer waves that the mesh misses, so their shares, and those of the lowest frequencies, depend on the mesh.", "Tunnelling between branches is in the conductivity, and is left out of the shares of the heat and of the medians.", "An element's sites are numbered in the order in which the structure lists them.", "Wavevectors q are in the reciprocal axes of the conventional cell.", "The remaining notes are on the crystal's structure and ground state.", "The gap in r²SCAN is typically 20 to 30% too narrow, by our tests."], "caution": "Some of these results are doubtful; see the notes after them.", "structure": {"cell": {"a": 5.306, "c": 3.953}, "sites": [["Li", "3f", 0.311, 0, 0], ["Li", "3g", 0.6449, 0, 0.5], ["O", "2e", 0, 0, 0.3097], ["O", "4h", "1/3", "2/3", 0.1917]], "relaxed_in": "r²SCAN", "starting_structure": "a guess, made by putting other elements into another crystal's structure, and relaxing or resizing it with learned potentials"}, "values": {"conductivity_W_per_m_K": 8.1, "conductivity_by_axis_W_per_m_K": {"a": 6.9, "b": 6.9, "c": 11}, "isotopically_pure_conductivity_W_per_m_K": 8.1, "conductivity_in_100_nm_grains_W_per_m_K": 7.1, "conductivity_by_axis_within_one_100_nm_grain_W_per_m_K": {"a": 5.9, "b": 5.9, "c": 9.5}, "frequency_below_which_heat_is_carried_in_100_nm_grains_cm-1": {"50%": 159, "90%": 294}, "percent_of_heat_by_the_lowest_three_branches_in_100_nm_grains": 59, "lattice_thermal_diffusivity_mm2_per_s": 2.1, "isochoric_heat_capacity_MJ_per_m3_K": 3.8, "heat_carriers": {"median_free_path_nm": 7.9, "median_speed_km_per_s": 6.6, "median_lifetime_ps": 1.4, "percent_of_heat_capacity_that_carries_half_the_heat": 2.0}, "frequency_below_which_heat_is_carried_cm-1": {"50%": 149, "90%": 284}, "percent_of_heat_by_frequency_cm-1": {"0 to 50": 6, "50 to 100": 25, "100 to 150": 19, "150 to 200": 24, "200 to 250": 10, "250 to 300": 8, "300 to 350": 5, "over 350": 3}, "percent_of_heat_by_branch": {"1": 14, "2": 28, "3": 21, "4": 8, "5": 10, "6": 2, "7 to 36": 17}, "modes_that_carry_the_most_heat": [{"branch": 3, "at": "q = (1/9, 0, 0)", "equivalent_wavevectors": 6, "frequency_cm-1": 70, "speed_km_per_s": 8.5, "lifetime_ps": 8.8, "percent_of_heat": 4.7}, {"branch": 2, "at": "q = (1/9, 0, 1/11)", "equivalent_wavevectors": 12, "frequency_cm-1": 71, "speed_km_per_s": 7.1, "lifetime_ps": 6.9, "percent_of_heat": 4.4}, {"branch": 2, "at": "q = (1/9, 0, 0)", "equivalent_wavevectors": 6, "frequency_cm-1": 42, "speed_km_per_s": 5.2, "lifetime_ps": 16, "percent_of_heat": 3.2}, {"branch": 3, "at": "q = (1/9, 0, 1/11)", "equivalent_wavevectors": 12, "frequency_cm-1": 84, "speed_km_per_s": 8.8, "lifetime_ps": 3.3, "percent_of_heat": 3.2}, {"branch": 2, "at": "q = (1/9, 1/9, 1/11)", "equivalent_wavevectors": 12, "frequency_cm-1": 87, "speed_km_per_s": 8.6, "lifetime_ps": 2.8, "percent_of_heat": 2.1}, {"branch": 3, "at": "q = (0, 0, 1/11)", "equivalent_wavevectors": 2, "frequency_cm-1": 79, "speed_km_per_s": 10, "lifetime_ps": 8.1, "percent_of_heat": 2.1}, {"branch": 3, "at": "q = (1/9, 0, 2/11)", "equivalent_wavevectors": 12, "frequency_cm-1": 155, "speed_km_per_s": 9.0, "lifetime_ps": 2.4, "percent_of_heat": 1.9}, {"branch": 2, "at": "q = (2/9, 1/9, 2/11)", "equivalent_wavevectors": 24, "frequency_cm-1": 159, "speed_km_per_s": 6.8, "lifetime_ps": 2.2, "percent_of_heat": 1.7}], "heat_capacity_weighted_anharmonic_linewidth_percent_of_frequency": 5.0, "cubic_forces_at_classical_thermal_displacements_percent_of_harmonic": 26, "four_phonon_percent_of_heat_carrying_phonons_scattering": 12, "tunnelling_percent_of_conductivity": 14}, "ground_state": {"method": "r²SCAN", "program": "dft", "energy_above_hull_meV_per_atom": 14, "magnetic_order": "none"}, "notes_on_the_results": {"notes": ["The conductivity would be 13% higher without four-phonon scattering, and 1% higher in the relaxation-time approximation.", "Our own correction for the longest sound waves, which phono3py's mesh samples poorly, gives 8% of the conductivity.", "The grains' walls are taken to scatter every phonon. The conductivity in grains includes 1.1 W/(m K) of tunnelling, which was calculated again with the walls' scattering added to the modes' widths. The values by axis within one grain include tunnelling.", "Tunnelling isn't calculated again for the mean values without four-phonon scattering and with one isotope of each element, but is held at 1.1 W/(m K).", "By the fitted force constants, the lowest optical mode at Γ is 107 cm⁻¹, moving the atoms mostly along c, with 100% of its kinetic energy on O (100% on O2); and the lowest mode of the waves that double the cell, at M, is 90 cm⁻¹, moving the atoms mostly along c, with 89% of its kinetic energy on O (88% on O2) and 11% on Li. A mode can be low because its atoms are heavy, so these shares needn't show which atom is held most loosely.", "At 300 K its phonons are strongly damped. Heat then also shifts their frequencies, which is left out, and can change the value by a third or more.", "A separate calculation of its harmonic spectrum, by frozen waves, found no imaginary mode at its own wavevectors.", "The remaining notes are on the crystal's structure and ground state.", "The crystal lies 14 meV per atom above another structure of this formula, one from the Materials Project in space group P6_3/mmc."]}, "run_times": {"this_property": ["Drawing of randomly displaced supercells: 2 s on 4 vCPUs (AMD EPYC).", "r²SCAN single point, 64 runs: from 10 s (48 atoms, 2×2×2 k-mesh) to 26 s (60 atoms, 9 k-points) on 4 vCPUs (AMD EPYC), summing to 16 min.", "r²SCAN single point, 30 runs: from 5 s to 10 s (both of those: 60 atoms, 12 k-points) on 16 vCPUs (AMD EPYC), summing to 3.9 min.", "r²SCAN DFPT permittivity and Born charges with their ground state (12 atoms, 150 k-points, further k-points of its own for the field's response): 17 s on 4 vCPUs (AMD EPYC).", "phono3py and FourPhonon, phonon Boltzmann transport with three-phonon scattering and randomly sampled four-phonon processes, after a fit of force constants to given forces (12 atoms, 891 three-phonon q-points): 5.0 min on 16 vCPUs (Intel Xeon).", "Together these used 3.5 vCPU-hours."]}}